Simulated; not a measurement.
{"formula": "Ca3Ag2", "space_group": "P4/mbm", "property": "plasma frequency and Fermi velocity", "method": {"name": "r²SCAN", "program": "The DFT code and BoltzTraP2 26.3.1", "known_error": "In our tests on 28 metals, its plasma frequencies missed the measured ones by 13% in the median and were mostly too high, most of all in the magnets Fe and FeSn, at 1.7 and 2.6 times the measured."}, "notes": ["BoltzTraP2 interpolated the bands from 495 irreducible k-points. The sums over the Fermi surface are at 300 K, without spin–orbit coupling. The plasma frequency is Drude's, unscreened. All electrons are taken to have one mean free path λ, which isn't calculated. Correlations that make electrons heavier are left out."], "structure": {"cell": {"a": 8.144, "c": 4.342}, "sites": [["Ca", "2a", 0, 0, 0], ["Ca", "4h", 0.1645, 0.6645, 0.5], ["Ag", "4g", 0.3742, 0.8742, 0]], "relaxed_in": "r²SCAN", "starting_structure": "a calculated one from the Open Quantum Materials Database"}, "values": {"plasma_frequency_eV": 3.88, "rms_fermi_velocity_1e5_m_per_s": 4.73, "resistivity_times_mean_free_path_1e-16_ohm_m2": 16.8, "lowest_plasma_frequency_eV": 3.8, "highest_plasma_frequency_eV": 4.03, "resistivity_times_mean_free_path_along_best_axis_1e-16_ohm_m2": 15.5, "resistivity_times_mean_free_path_along_worst_axis_1e-16_ohm_m2": 17.5}, "ground_state": {"method": "r²SCAN", "program": "dft", "energy_above_hull_meV_per_atom": 2, "magnetic_order": "none"}, "notes_on_the_results": {"notes": ["The plasma frequency is 3.80 eV in the ab plane and 4.03 along c, with a root mean square of 3.88. On their own k-mesh, these sums have 0.74 states per eV and atom at the Fermi level.", "The resistivity times λ is 17.5 × 10⁻¹⁶ Ω m² in the ab plane and 15.5 along c, with a harmonic mean of 16.8."]}, "run_times": {"this_property": ["r²SCAN single point with band energies (10 atoms, 160 k-points, bands at 40 k-points): 25 s on 4 vCPUs (AMD EPYC).", "r²SCAN single point with band energies, 6 runs (10 atoms, 160 k-points): from 11 s (bands at 200 k-points) to 18 s (bands at 320 k-points) on 16 vCPUs (AMD EPYC), summing to 92 s.", "BoltzTraP2, band interpolation and Boltzmann transport, 4 runs (10 atoms): from 4 s (9 bands, 200 irreducible k-points) to 7 s (9 bands, 495 irreducible k-points) on 4 vCPUs (AMD EPYC), summing to 21 s.", "Together these used 28 vCPU-minutes."]}}